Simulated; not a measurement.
{"formula": "As2S3", "space_group": "P2_1/c", "property": "the gap in a hybrid made for molecules, with unscreened exchange at long range", "method": {"name": "a long-range corrected hybrid, starting from the crystal as relaxed in r²SCAN+rVV10", "program": "dft", "settings": {"hybrid": "LC-wPBE"}, "run_in": "LC-ωPBE", "as_run": ["The DFT code calculated the crystal as relaxed in r²SCAN+rVV10, with no atom moved, in LC-ωPBE, which has no exact exchange at short range and 100% at long range, on PBE."], "in_general": "CAM-B3LYP (Yanai et al., 2004) and LC-ωPBE (Vydrov and Scuseria, 2006) lack a crystal's screening. Spin–orbit coupling and zero-point motion are left out. Allowing for those, in our tests CAM-B3LYP's gaps were 1 to 3 eV too wide in semiconductors and main-group oxides, and LC-ωPBE's 4 to 5, reaching 5 and 7 with partly filled d shells. CAM-B3LYP was within about 1 eV in alkali halides and alkaline-earth fluorides. The DFT code gives the levels and the moments. Our own scripts find the band edges, taking levels between the k-mesh's points from a like hybrid of shorter range."}, "notes": ["The DFT code calculated the crystal as relaxed in r²SCAN+rVV10, with no atom moved, in LC-ωPBE, which has no exact exchange at short range and 100% at long range, on PBE."], "structure": {"cell": {"a": 4.28, "b": 9.634, "c": 12.196, "beta": 110.06}, "sites": [["As", "4e", 0.0988, 0.3074, 0.2342], ["As", "4e", 0.3759, 0.179, 0.0129], ["S", "4e", 0.0572, 0.706, 0.1224], ["S", "4e", 0.1669, 0.1027, 0.1516], ["S", "4e", 0.3868, 0.6222, 0.9006]], "relaxed_in": "r²SCAN+rVV10", "starting_structure": "a measured one from the Crystallography Open Database"}, "values": {"band_gap_by_LC-ωPBE_in_eV": 7.58}, "notes_on_the_results": {"notes": ["Band gap (LC-ωPBE): 7.58 eV, indirect, from the zone-boundary point k = (0.5, 0, 0) to a point near k = (0.07, 0.29, −0.31). The least direct gap is 7.75 eV, at Γ. r²SCAN+rVV10's own gap is 2.08 eV, and its least direct gap is 2.35 eV. Here k is in the reciprocal axes of the conventional cell."]}, "run_times": {"this_calculation": ["LC-ωPBE single point (20 atoms, 24 k-points): 7.1 min on 16 vCPUs (Intel Xeon).", "The DFT code, double-range-separated hybrid single point with band energies (20 atoms, 24 k-points, bands at 5 k-points): 4.9 min on 16 vCPUs (Intel Xeon).", "Together these used 3.2 vCPU-hours."]}}